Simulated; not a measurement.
{"formula": "Mg2Co2P", "space_group": "P4/mbm", "property": "Bader charges", "method": {"name": "r²SCAN, with Bader's analysis of the density", "program": "our DFT code", "known_error": "In our tests on over 100 crystals, our DFT code's and VASP's mean charges of an element differed by 0.01 e in the median, and by about 0.3 e at most, in perchlorates, where our DFT code's match a calculation with all the electrons."}, "notes": ["A Bader charge is not an oxidation state: in a salt it's usually smaller, and in an alloy it also counts how the atoms share the space.", "Our own script averages the atoms' charges, and gives any maximum of the density on a bond between two like atoms of a non-metal or metalloid to those atoms.", "Electrons between the atoms, as in an electride, count as an atom's unless the density has a maximum there.", "The remaining notes are on the crystal's structure and ground state.", "r²SCAN puts the magnetic metals Cr, Fe and Co too low in energy beside many of their compounds, so one that has been made can seem unstable, most of all where that element is among its competing phases.", "r²SCAN can give a metal moments that are too large, or that the real one lacks, and can choose the wrong order."], "structure": {"cell": {"a": 5.761, "c": 4.198}, "sites": [["Mg", "4g", 0.1688, 0.6688, 0], ["Co", "4h", 0.3559, 0.8559, 0.5], ["P", "2b", 0, 0, 0.5]], "relaxed_in": "r²SCAN", "starting_structure": "a calculated one from the Alexandria database"}, "values": {"mean_charges_e": {"Mg": 1.56, "Co": -0.98, "P": -1.17}, "mean_basin_volumes_Å3": {"Mg": 5.8, "Co": 18.5, "P": 21.0}}, "ground_state": {"method": "r²SCAN", "program": "our DFT code", "energy_above_hull_meV_per_atom": 208, "magnetic_order": "antiferromagnetic"}, "run_times": {"this_property": ["Our DFT code, r²SCAN single point with Bader charges (20 atoms, 288 k-points, spin-polarised): 38 s on 16 vCPUs (AMD EPYC)."]}}